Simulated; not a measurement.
{"formula": "Cs2RuCl6", "space_group": "Fm-3m", "property": "altermagnetism and spin splitting", "method": {"name": "r²SCAN+rVV10", "program": "dft", "known_error": "Its classing of a given order agreed with a second analysis for all 137 antiferromagnets in our tests, so it is as sure as the calculated order and structure."}, "notes": ["These values belong to the calculated collinear order, which may well not be the real one, and another order would have others.", "In the calculated order, spins are opposed in half of the Ru–Ru pairs at 7.16 Å and in all at 10.12 Å. The real crystal's pattern can be another.", "The remaining notes are on the crystal's structure and ground state.", "Without a U, the gap in r²SCAN+rVV10 of a compound with moments on an open d shell can be several times too narrow.", "r²SCAN+rVV10 can choose the wrong magnetic order, or give one to a crystal that really has none."], "caution": "The crystal's structure or ground state is in some doubt; see the notes after the results.", "structure": {"cell": {"a": 10.119}, "sites": [["Cs", "8c", 0.25, 0.25, 0.25], ["Ru", "4a", 0, 0, 0], ["Cl", "24e", 0.2316, 0, 0]], "relaxed_in": "r²SCAN+rVV10", "starting_structure": "a calculated one from the Materials Cloud three-dimensional crystals database, as copied in the data set Massive Atomic Diversity"}, "values": {"is_altermagnet": false, "largest_spin_moment_within_a_sphere_μB": 1.35}, "ground_state": {"method": "r²SCAN+rVV10", "program": "dft", "energy_above_hull_meV_per_atom": 0, "magnetic_order": "antiferromagnetic"}, "notes_on_the_results": {"notes": ["It isn't an altermagnet, since a translation takes one spin's atoms to the other's, which makes the two spins' bands the same at every k-point. None of the orders that were searched is one.", "The remaining notes are on the crystal's structure and ground state.", "A distortion to a lower symmetry strains the crystal by up to 1.3% and shifts atoms by up to 0.02 Å, which is averaged out in the structure that is given.", "The ground state leaves out spin–orbit coupling, which is strong on Ru, and can change or remove the moments, and with them the order and any gap."]}}